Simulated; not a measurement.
{"title": "First ligand exchange, on hydroxylated bixbyite In₂O₃(111), with 3.4 bridging OH per nm²: ZrCp(NMe₂)₃ binds at O–H and loses NMe₂ as HNMe₂", "sort": "first ligand exchange", "process": "Steps of this sort occur in a precursor's half-cycle of atomic layer deposition. These molecules and this surface are one of many combinations that were calculated for comparison, and need not be a working process.", "equation": "O–H* + ZrCp(NMe₂)₃ → O–Zr(C₅H₅)(NMe₂)₂* + HNMe₂", "notation": "A star marks what is bound to the surface. Cp is cyclopentadienyl and NMe₂ is dimethylamido.", "surface": "hydroxylated bixbyite In₂O₃(111), with 3.4 bridging OH per nm²", "molecules": ["ZrCp(NMe₂)₃, (cyclopentadienyl)tris(dimethylamido)zirconium", "HNMe₂, dimethylamine"], "series": [{"series": "on several surfaces: ZrCp(NMe₂)₃ binds at X–H and loses NMe₂ as HNMe₂", "what_changes": "the surface", "here": "hydroxylated bixbyite In₂O₃(111), with 3.4 bridging OH per nm²"}, {"series": "on hydroxylated bixbyite In₂O₃(111), with 3.4 bridging OH per nm²: a precursor of Zr binds at O–H and loses NMe₂ as HNMe₂", "what_changes": "the rest of the precursor", "here": "ZrCp(NMe₂)₃"}], "method": {"slab": "The slab was cut from the bulk crystal, with 3 trilayers, of which the lowest is held. Water was split on it, at places that were sought with the learned potential PET-MAD and ranked in r²SCAN+rVV10. Its back has the same ending, which is held too. The cell has r²SCAN+rVV10's own lattice constants. For this record DFT relaxed all but the 49 held atoms of the slab's 138 (In₄₈H₁₂O₇₈), in a periodic cell of 14.32 by 14.32 Å at 120° (1.78 nm²) that is 30 Å high.", "dft": "Plane-wave PAW DFT in our DFT code, with a cutoff of 540 eV (around which the plane waves fade out), the Γ point alone, Gaussian smearing of 0.01 eV and a dipole correction. Each gas is one molecule in a box, at the same cutoff. Structures were converged on r²SCAN+rVV10's own forces, to 0.03 eV/Å unless a doubt says otherwise, by our optimiser, in which a learned potential only chooses the next point. Each energy is then a single point with a search for lower electronic states, magnetic ones included. The values in HSE06-D3(BJ), rev-vdW-DF2 and RPBE are such single points on r²SCAN+rVV10's structures, and not those methods' own minima or saddles. RPBE has no dispersion term, so can put a state that dispersion binds, as it does a large adsorbed molecule, far too high.", "search": "Paths were searched with the potential PET-MAD (PET-MAD-S 1.6, learned from r²SCAN without spin), with D3(BJ) added. From 28 choices of reacting atoms it relaxed 224 poses with the bonds half made, tried to climb from 32 of them to saddles, and drove the bonds from 20 other starts, and found 41 paths, repeats included. The choices were of these sorts: at an OH bonded to two In, with that group's own hydrogen; at an OH bonded to three In, with that group's own hydrogen; at an OH bonded to three In, with the proton of a neighbour, an OH bonded to three In; at an OH bonded to three In, with the proton of a neighbour, an OH bonded to two In; at an OH bonded to two In, with the proton of a neighbour, an OH bonded to three In; at an O atom bonded to three In, with the proton of a neighbour, an OH bonded to two In; at an OH bonded to two In, with that group's own hydrogen, from a start that also touches an O atom bonded to four In; at an OH bonded to three In, with that group's own hydrogen, from a start that also touches an OH bonded to three In; and 2 more. A second learned potential made 192 further searches for saddles and relaxed 200 poses of the adsorbed gas. The path that is given began as the second potential's proposal. 8 of the lowest paths were then tried in DFT. The record gives one that runs downhill from the gas if there is one, and otherwise the lowest, preferring those without side reactions. Each saddle has a negative curvature in DFT, and was followed down on both sides. A lower path, or another reaction altogether, may exist. Any barrier between the gas and the path's start wasn't searched for in DFT.", "zero_point_terms": "They are harmonic, from the vibrations of 18 atoms at and around the reacting bonds, with all the others held. Each is for r²SCAN+rVV10's own states, and needn't suit a method whose value is between others. None is given for a value whose free molecule isn't wholly among those atoms.", "warnings": "The optimiser's points go through the program's interface for dynamics, which can warn of a trajectory's energy whenever the search jumps to an unrelated structure. A real change of electronic state at a given structure shows against its single point, and is then listed as a doubt."}, "known_errors": ["This sort of step missed our check against measurements. Against 4 measured apparent activation energies, of silanes with silica's OH and of water with Al–CH₃, with zero-point terms added, r²SCAN+rVV10 was off by 0.27 eV on average (31% of their mean size), and too low in 2. On the same structures the error was 0.26 eV (30%) in HSE06-D3(BJ), 0.28 eV (33%) in rev-vdW-DF2, 0.48 eV (56%) in RPBE. Of 5 differences over 0.3 eV between those cases, r²SCAN+rVV10 had the right sign in 3, and was off by 0.45 eV (55%) on average. One reference was measured in supercritical CO₂, and one is our slope through two measured rates. No barrier of a metal precursor, or on a nitride, was checked. As a rough test of energies, one molecule's ligand exchanges in r²SCAN+rVV10 released this share of a whole cycle's measured heat, which includes the film's condensation: 72% for Al₂O₃.", "In 97 random steps of this kind, searched with one potential, a second search with twice the tries found a path more than 0.1 eV lower, or one with no barrier, in 16, where barriers averaged 0.9 eV. Three slower ones hadn't ended, and neither search can find a mechanism that wasn't among its routes.", "On our structures, mostly of non-metals, VASP's single points repeated 133 of r²SCAN+rVV10's barriers to 0.008 eV on average (1% of their mean size), and 159 reaction energies to 0.012 eV (1%). A finer k-mesh moved such values by under 0.01 eV on average (under 1%), and by 0.17 eV at most.", "Energies are electronic ones, extrapolated to no smearing, with no zero-point, thermal or entropy terms and no spin–orbit coupling. They hold for this slab and coverage, and the slab's size wasn't varied for this case."], "doubts": ["Some of these results are doubtful; see the notes after them."], "reacting_bonds": {"site_and_mechanism": "at an OH bonded to two In, with the proton of a neighbour, an OH bonded to three In", "bonds_to_form": ["H134–N160", "Zr139–O130"], "bonds_to_break": ["O128–H134"], "bonds_free_to_break_or_stay": ["Zr139–N160"]}, "outcome": "One saddle was found on the path. The path's largest rise is from the path's end to the products apart.", "values": [{"quantity": "barrier", "definition": "The energy of the saddle less that of the path's start.", "eV": {"r²SCAN+rVV10": 0.05, "HSE06-D3(BJ)": 0.07, "rev-vdW-DF2": 0.01, "RPBE": -0.01}, "agreement": "The slab's 3 methods with dispersion span 0.06 eV.", "zero_point_term_to_add_eV": {"r²SCAN+rVV10": -0.08}}, {"quantity": "saddle's energy from the gas", "definition": "The energy of the saddle less that of the reactants apart. It's negative where the saddle lies below the gas's level.", "eV": {"r²SCAN+rVV10": -1.67, "HSE06-D3(BJ)": -1.69, "rev-vdW-DF2": -1.2, "RPBE": 1.32}, "agreement": "The slab's 3 methods with dispersion agree on the sign, and span 0.49 eV, or 29% of r²SCAN+rVV10's value. RPBE, without dispersion, has the opposite sign to r²SCAN+rVV10."}, {"quantity": "reverse barrier", "definition": "The energy of the saddle less that of the path's end.", "eV": {"r²SCAN+rVV10": 0.2, "HSE06-D3(BJ)": 0.19, "rev-vdW-DF2": 0.23, "RPBE": 0.29}, "agreement": "The slab's 3 methods with dispersion span 0.04 eV, or 20% of r²SCAN+rVV10's value.", "zero_point_term_to_add_eV": {"r²SCAN+rVV10": -0.16}}, {"quantity": "largest rise", "definition": "Each method's own largest rise from one state to a later one, between the reactants and the products, among the states that it calculated. In r²SCAN+rVV10 it's from the path's end to the products apart.", "eV": {"r²SCAN+rVV10": 0.96, "HSE06-D3(BJ)": 0.87, "rev-vdW-DF2": 0.83, "RPBE": 1.33}, "agreement": "The slab's 3 methods with dispersion span 0.13 eV, or 14% of r²SCAN+rVV10's value.", "zero_point_term_to_add_eV": {"r²SCAN+rVV10": -0.09}}, {"quantity": "adsorption energy", "definition": "The energy of the path's start less that of the reactants apart. It's negative where the gas binds. The value includes a change of the surface's own, in which In109–O130 parted. Only places near the reacting sites were searched.", "eV": {"r²SCAN+rVV10": -1.71, "HSE06-D3(BJ)": -1.76, "rev-vdW-DF2": -1.21, "RPBE": 1.33}, "agreement": "The slab's 3 methods with dispersion agree on the sign, and span 0.55 eV, or 32% of r²SCAN+rVV10's value. RPBE, without dispersion, has the opposite sign to r²SCAN+rVV10."}, {"quantity": "reaction energy", "definition": "The energy of the products apart less that of the reactants apart. It's negative where the step releases energy. The surface after was relaxed from this path's end, and may not be in its lowest form.", "eV": {"r²SCAN+rVV10": -0.91, "HSE06-D3(BJ)": -1.01, "rev-vdW-DF2": -0.61, "RPBE": 0.82}, "agreement": "The slab's 3 methods with dispersion agree on the sign, and span 0.40 eV, or 44% of r²SCAN+rVV10's value. RPBE, without dispersion, has the opposite sign to r²SCAN+rVV10."}, {"quantity": "reaction energy to the lowest product found", "definition": "The same equation's energy, to the lowest product of a separate search over sites and conformers, which a learned potential proposed and DFT relaxed. No path to that product was calculated. This case's series take this value. Its route or site, before it relaxed: at an OH bonded to two In, with the proton of a neighbour, an OH bonded to three In. In it O128 is bonded to H138, In108, In105 and In115; O130 is bonded to Zr139 and In115; H138 is bonded to O128.", "eV": {"r²SCAN+rVV10": -2.0, "HSE06-D3(BJ)": -2.12, "rev-vdW-DF2": -1.48, "RPBE": 0.22}, "agreement": "The slab's 3 methods with dispersion agree on the sign, and span 0.64 eV, or 32% of r²SCAN+rVV10's value. RPBE, without dispersion, has the opposite sign to r²SCAN+rVV10."}, {"quantity": "reaction energy before anything leaves", "definition": "The energy of the path's end less that of the reactants apart.", "eV": {"r²SCAN+rVV10": -1.87, "HSE06-D3(BJ)": -1.88, "rev-vdW-DF2": -1.43, "RPBE": 1.03}, "agreement": "The slab's 3 methods with dispersion agree on the sign, and span 0.45 eV, or 24% of r²SCAN+rVV10's value. RPBE, without dispersion, has the opposite sign to r²SCAN+rVV10."}, {"quantity": "desorption energy of what leaves", "definition": "The energy of the products apart less that of the path's end. It includes the surface's relaxation afterwards, and no barrier to it was searched for.", "eV": {"r²SCAN+rVV10": 0.96, "HSE06-D3(BJ)": 0.87, "rev-vdW-DF2": 0.83, "RPBE": -0.21}, "agreement": "The slab's 3 methods with dispersion agree on the sign, and span 0.13 eV, or 14% of r²SCAN+rVV10's value. RPBE, without dispersion, has the opposite sign to r²SCAN+rVV10.", "zero_point_term_to_add_eV": {"r²SCAN+rVV10": -0.09}}], "rate_constants": {"about": "log₁₀ of rates in s⁻¹ over one saddle at one site, by harmonic transition-state theory. Each takes its method's energies, and r²SCAN+rVV10's quantum vibrations of the atoms that the zero-point terms cover, with those under 50 cm⁻¹ raised to that. The spread is that of the methods with dispersion. It isn't the whole error, since tunnelling, other paths, anharmonic motion and the other atoms' entropy are left out. None is given where a barrier is too low for the theory, or from a molecule that the method binds by under 3kT. They haven't been checked against measurements, and aren't rates of growth or etching.", "tables": [{"of": "Backwards from the path's end over the saddle. The molecule can desorb instead, so this doesn't rank gases by how readily they react.", "rates": [{"celsius": 100, "log10_per_second": {"r²SCAN+rVV10": 12.0, "HSE06-D3(BJ)": null, "rev-vdW-DF2": 11.6, "RPBE": null}}, {"celsius": 200, "log10_per_second": {"r²SCAN+rVV10": null, "HSE06-D3(BJ)": null, "rev-vdW-DF2": 11.8, "RPBE": null}}, {"celsius": 300, "log10_per_second": {"r²SCAN+rVV10": null, "HSE06-D3(BJ)": null, "rev-vdW-DF2": 12.0, "RPBE": null}}, {"celsius": 400, "log10_per_second": {"r²SCAN+rVV10": null, "HSE06-D3(BJ)": null, "rev-vdW-DF2": 12.1, "RPBE": null}}]}]}, "states": {"about": "All of these are r²SCAN+rVV10's, unless a key names another method. An atom's number is its place in the cell, and a bonded neighbour is any atom within about 1.3 times the sum of the covalent radii, which at a saddle can be a mere contact. Energies count from the surface before the step, with any arriving gas far away. An imaginary wavenumber is from DFT's curvature along a direction that the optimiser's model gave, so its size is a lower limit. Stiff vibrations are the harmonic ones above 1300 cm⁻¹, of the atoms around the reacting bonds alone. A slab's gap and edges are those of the whole thin slab at its k-points, surface states and underside included, so they aren't the material's own. Where a molecule has no bound empty level, its LUMO is a state of its box. The dipole is the whole cell's, and is positive where its positive end is on top.", "in_order": [{"state": "the surface before the step", "is": "a minimum", "lengths_Å": {"O128–H134": 0.96}, "stiff_vibrations_per_cm": [3813, 3833], "bonded_neighbours_Å": {"O128": "H134 0.96, In108 2.28, In115 2.31, In105 2.43", "O130": "H138 0.96, In115 2.25, In109 2.29", "H134": "O128 0.96"}, "bader_charges_e": {"O128": -1.26, "O130": -1.25, "H134": 0.57}, "gap_eV": {"r²SCAN+rVV10": 1.77, "HSE06-D3(BJ)": 2.74}, "band_edges_from_the_vacuum_eV": {"r²SCAN+rVV10": {"highest_filled": -5.77, "lowest_empty": -4.0}, "HSE06-D3(BJ)": {"highest_filled": -6.43, "lowest_empty": -3.69}}, "dipole_e_Å": 0.02}, {"state": "the arriving gas", "is": "a molecule of ZrC₁₁H₂₃N₃", "lengths_Å": {"Zr139–N160": 2.07}, "bonded_neighbours_Å": {"Zr139": "N169 2.06, N151 2.06, N160 2.07, C143 2.54, C144 2.56, C142 2.57, C141 2.59, C140 2.59", "N160": "C159 1.44, C161 1.45, Zr139 2.07"}, "bader_charges_e": {"Zr139": 2.31, "N160": -1.25}, "homo_lumo_gap_eV": {"r²SCAN+rVV10": 3.54, "HSE06-D3(BJ)": 4.41}}, {"state": "the path's start", "is": "a minimum", "energy_eV": -1.71, "lengths_Å": {"H134–N160": 1.73, "Zr139–O130": 2.1, "O128–H134": 1.01, "Zr139–N160": 2.2}, "bonded_neighbours_Å": {"O128": "H134 1.01, In108 2.21, In105 2.29, In115 2.31", "O130": "H138 0.98, Zr139 2.10, In115 2.14", "H134": "O128 1.01", "Zr139": "O130 2.10, N160 2.20, N151 2.23, N169 2.23, H138 2.36, C143 2.55, C144 2.56, C140 2.61, C142 2.62, C141 2.66", "N160": "C161 1.45, C159 1.45, Zr139 2.20"}, "bader_charges_e": {"O128": -1.3, "O130": -1.27, "H134": 0.61, "Zr139": 2.36, "N160": -1.19, "sum over the atoms from the gas": 0.09}, "gap_eV": {"r²SCAN+rVV10": 1.06, "HSE06-D3(BJ)": 1.85}, "dipole_e_Å": 0.06, "other_bonds_since_the_reactants": "In104–N151 formed, and In109–O130 parted"}, {"state": "the saddle", "is": "a saddle", "energy_eV": -1.67, "lengths_Å": {"H134–N160": 1.36, "Zr139–O130": 2.1, "O128–H134": 1.16, "Zr139–N160": 2.28}, "angles_deg": {"O128–H134–N160": 174, "Zr139–N160–H134": 113, "N160–Zr139–O130": 73}, "imaginary_wavenumber_per_cm": 551, "bonded_neighbours_Å": {"O128": "H134 1.16, In108 2.19, In115 2.26, In105 2.26", "O130": "H138 0.97, Zr139 2.10, In115 2.15", "H134": "O128 1.16", "Zr139": "O130 2.10, N169 2.19, N151 2.21, N160 2.28, C143 2.57, C144 2.58, C140 2.60, C142 2.61, C141 2.63", "N160": "C159 1.46, C161 1.46, Zr139 2.28"}, "bader_charges_e": {"O128": -1.29, "O130": -1.26, "H134": 0.57, "Zr139": 2.37, "N160": -1.18}, "gap_eV": {"r²SCAN+rVV10": 1.06, "HSE06-D3(BJ)": 1.88}, "dipole_e_Å": 0.2, "other_bonds_since_the_reactants": "In104–N151 formed, and In109–O130 parted"}, {"state": "the path's end", "is": "a minimum", "energy_eV": -1.87, "lengths_Å": {"H134–N160": 1.05, "Zr139–O130": 2.1, "O128–H134": 1.7, "Zr139–N160": 2.38}, "bonded_neighbours_Å": {"O128": "In108 2.13, In115 2.20, In105 2.21", "O130": "H138 0.97, Zr139 2.10, In115 2.20", "H134": "N160 1.05", "Zr139": "O130 2.10, N169 2.15, N151 2.16, N160 2.38, C143 2.57, C144 2.58, C140 2.60, C142 2.61, C141 2.62", "N160": "H134 1.05, C161 1.47, C159 1.47, Zr139 2.38"}, "bader_charges_e": {"O128": -1.28, "O130": -1.26, "H134": 0.48, "Zr139": 2.36, "N160": -1.15}, "gap_eV": {"r²SCAN+rVV10": 1.37, "HSE06-D3(BJ)": 2.19}, "dipole_e_Å": 0.5, "other_bonds_since_the_reactants": "In104–N151 formed, and In109–O130 parted"}, {"state": "the surface after the step", "is": "a minimum", "lengths_Å": {"Zr139–O130": 2.01}, "stiff_vibrations_per_cm": [3626], "bonded_neighbours_Å": {"O128": "In108 2.10, In115 2.16, In105 2.18", "O130": "H138 0.97, Zr139 2.01, In115 2.29", "Zr139": "O130 2.01, N169 2.07, N151 2.14, C142 2.50, C143 2.51, C141 2.52, C144 2.55, C140 2.56, C152 2.80"}, "bader_charges_e": {"O128": -1.26, "O130": -1.28, "Zr139": 2.35}, "gap_eV": {"r²SCAN+rVV10": 1.72, "HSE06-D3(BJ)": 2.7}, "band_edges_from_the_vacuum_eV": {"r²SCAN+rVV10": {"highest_filled": -5.18, "lowest_empty": -3.46}, "HSE06-D3(BJ)": {"highest_filled": -5.85, "lowest_empty": -3.15}}, "dipole_e_Å": 0.52, "other_bonds_since_the_reactants": "In104–N151 formed, and In109–O130 parted"}, {"state": "the leaving gas", "is": "a molecule of C₂H₇N", "lengths_Å": {"H134–N160": 1.01}, "bonded_neighbours_Å": {"H134": "N160 1.01", "N160": "H134 1.01, C159 1.45, C161 1.45"}, "bader_charges_e": {"H134": 0.34, "N160": -1.03}, "homo_lumo_gap_eV": {"r²SCAN+rVV10": 5.14, "HSE06-D3(BJ)": 5.59}}]}, "structures": {"about": "Positions in Å of the reacting groups and the atoms that hold them, with the vacuum along +z. The slab is periodic in its plane, so two bonded atoms may be printed a cell apart. The minima and saddles are r²SCAN+rVV10's.", "the path's start": "In104 2.09 9.15 14.17; In105 5.39 9.43 14.10; In108 7.17 12.37 14.24; In115 3.81 12.58 14.32; O128 5.51 11.37 15.31; O130 2.71 11.81 15.98; H134 5.13 11.20 16.23; H138 1.85 12.29 15.95; Zr139 2.23 10.84 17.78; C140 2.61 9.43 19.94; C141 1.23 9.29 19.70; C142 0.63 10.56 19.83; C143 1.64 11.49 20.18; C144 2.86 10.78 20.26; H145 3.34 8.63 19.92; H146 0.71 8.38 19.48; H147 -0.42 10.77 19.71; H148 1.50 12.54 20.36; H149 3.82 11.21 20.52; C150 2.05 7.78 17.01; N151 1.52 9.09 16.60; C152 0.06 9.03 16.62; H153 1.68 7.47 17.99; H154 1.75 7.00 16.30; H155 3.14 7.80 17.02; H156 -0.38 10.00 16.36; H157 -0.34 8.72 17.60; H158 -0.32 8.28 15.89; C159 4.93 12.34 18.15; N160 4.42 11.02 17.80; C161 5.29 9.99 18.33; H162 4.92 12.53 19.24; H163 5.98 12.45 17.82; H164 4.35 13.12 17.66; H165 6.30 10.07 17.90; H166 5.40 10.03 19.43; H167 4.93 8.99 18.06; C168 -0.63 12.51 17.81; N169 0.77 12.49 17.41; C170 1.31 13.82 17.66; H171 -1.18 13.24 17.20; H172 -0.76 12.80 18.87; H173 -1.11 11.54 17.65; H174 0.70 14.58 17.15; H175 1.30 14.08 18.73; H176 2.34 13.92 17.30", "the saddle": "In104 2.09 9.14 14.15; In105 5.39 9.45 14.11; In108 7.15 12.36 14.25; In115 3.83 12.58 14.33; O128 5.49 11.38 15.29; O130 2.73 11.86 16.03; H134 5.02 11.16 16.33; H138 1.88 12.33 16.01; Zr139 2.32 10.80 17.79; C140 2.74 9.18 19.78; C141 1.34 9.33 19.73; C142 1.02 10.66 20.05; C143 2.22 11.35 20.30; C144 3.28 10.43 20.16; H145 3.30 8.28 19.60; H146 0.63 8.55 19.51; H147 0.03 11.07 20.10; H148 2.31 12.39 20.57; H149 4.33 10.64 20.32; C150 1.96 7.76 17.00; N151 1.51 9.10 16.61; C152 0.04 9.11 16.62; H153 1.54 7.45 17.97; H154 1.63 7.02 16.26; H155 3.04 7.71 17.04; H156 -0.34 10.09 16.32; H157 -0.37 8.86 17.60; H158 -0.35 8.36 15.92; C159 5.15 12.17 18.16; N160 4.59 10.94 17.60; C161 5.44 9.79 17.94; H162 5.18 12.18 19.25; H163 6.18 12.32 17.80; H164 4.56 13.03 17.82; H165 6.43 9.91 17.48; H166 5.58 9.65 19.02; H167 5.02 8.88 17.51; C168 -0.56 12.35 18.00; N169 0.84 12.39 17.61; C170 1.32 13.75 17.82; H171 -1.16 12.97 17.32; H172 -0.72 12.74 19.02; H173 -0.97 11.34 17.96; H174 0.70 14.47 17.28; H175 1.29 14.03 18.89; H176 2.36 13.87 17.48", "the path's end": "In104 2.08 9.13 14.11; In105 5.39 9.49 14.14; In108 7.13 12.34 14.24; In115 3.87 12.56 14.37; O128 5.51 11.40 15.25; O130 2.71 11.87 16.12; H134 4.65 10.97 16.65; H138 1.90 12.37 15.98; Zr139 2.08 10.77 17.80; C140 2.49 9.18 19.81; C141 1.08 9.31 19.74; C142 0.75 10.64 20.03; C143 1.94 11.35 20.30; C144 3.01 10.44 20.19; H145 3.06 8.28 19.65; H146 0.38 8.53 19.49; H147 -0.25 11.05 20.06; H148 2.02 12.39 20.57; H149 4.05 10.65 20.38; C150 1.84 7.74 17.03; N151 1.36 9.08 16.66; C152 -0.10 9.05 16.59; H153 1.40 7.39 17.97; H154 1.56 7.01 16.26; H155 2.93 7.72 17.10; H156 -0.50 10.02 16.31; H157 -0.56 8.74 17.54; H158 -0.43 8.31 15.84; C159 5.06 12.05 18.23; N160 4.46 10.82 17.67; C161 5.28 9.63 18.00; H162 5.07 12.03 19.32; H163 6.09 12.15 17.87; H164 4.50 12.91 17.88; H165 6.30 9.77 17.62; H166 5.31 9.46 19.08; H167 4.86 8.76 17.50; C168 -0.77 12.31 17.90; N169 0.64 12.35 17.56; C170 1.12 13.71 17.80; H171 -1.35 12.93 17.20; H172 -0.96 12.70 18.91; H173 -1.18 11.30 17.84; H174 0.54 14.43 17.21; H175 1.01 13.99 18.86; H176 2.17 13.82 17.53"}, "notes_on_the_results": {"doubts": ["One of the potential's lowest adsorbed complexes reacted as DFT relaxed it, by this step or another, so there may be a way with no barrier, or a deeper well before the saddle.", "This path's product lies 1.1 eV above the lowest that was found in r²SCAN+rVV10, so the rise to it is this path's alone, and the step's may be far lower."]}, "run_times": ["search for the step's paths with the learned potential PET-MAD and D3(BJ) (176 atoms): 8,687 s on 16 vCPUs (AMD EPYC).", "first guesses at the step's saddles with the learned potential PET-MAD and D3(BJ) (176 atoms): 1,057 s on 16 vCPUs (AMD EPYC).", "searches for saddles and their ends with a learned potential, and not DFT, 3 runs (176 atoms): 39 to 437 s each on one shared H100.", "turning groups about their bonds, with no energies: 4 s on 4 vCPUs (AMD EPYC).", "relaxations with a learned potential, and not DFT, 2 runs (166 to 176 atoms): 41 to 63 s each on one shared H100.", "checks of the proposed structures with the learned potential PET-MAD and D3(BJ), 2 runs (176 atoms): 126 to 2,366 s each on 8 vCPUs (AMD EPYC).", "r²SCAN+rVV10 relaxation in our DFT code, with the learned potential PET-MAD choosing the steps, 10 runs (138 to 176 atoms): 40 to 403 s each on 16 vCPUs (AMD EPYC, Intel Xeon).", "r²SCAN+rVV10 single point in our DFT code, with a search for lower electronic states, 13 runs (138 to 176 atoms): 127 to 861 s each on 16 vCPUs (AMD EPYC, AMD EPYC 9755, Intel Xeon).", "r²SCAN+rVV10 relaxation of a molecule in our DFT code, with the learned potential PET-MAD choosing the steps (38 atoms): 38 s on 16 vCPUs (AMD EPYC).", "r²SCAN+rVV10 single point of a molecule in our DFT code, with a search for lower electronic states (38 atoms): 39 s on 16 vCPUs (AMD EPYC).", "r²SCAN+rVV10 search for saddles and their ends in our DFT code, with the learned potential PET-MAD choosing the steps (176 atoms): 5,730 s on 16 vCPUs (Intel Xeon).", "search for the lowest product with the learned potential PET-MAD and D3(BJ) (176 atoms): 805 s on 16 vCPUs (Intel Xeon).", "r²SCAN+rVV10 relaxation of a molecule in our DFT code, with the learned potential PET-MAD choosing the steps, 2 runs (10 atoms): 26 to 30 s each on 8 vCPUs (AMD EPYC).", "r²SCAN+rVV10 single point of a molecule in our DFT code, with a search for lower electronic states, 2 runs (10 atoms): 25 to 32 s each on 8 vCPUs (AMD EPYC).", "rev-vdW-DF2 single point in our DFT code, with a search for lower electronic states, 2 runs (138 to 166 atoms): 73 to 157 s each on 16 vCPUs (AMD EPYC, Intel Xeon).", "RPBE single point in our DFT code, with a search for lower electronic states, 2 runs (138 to 166 atoms): 124 to 128 s each on 16 vCPUs (Intel Xeon).", "HSE06-D3(BJ) single point in our DFT code, with a search for lower electronic states (166 atoms): 20 s on one H100.", "ωB97M-V single point in our DFT code, with a search for lower electronic states (166 atoms): 47 s on one H100.", "rev-vdW-DF2 single point of a molecule in our DFT code, with a search for lower electronic states (38 atoms): 43 s on 16 vCPUs (Intel Xeon).", "RPBE single point of a molecule in our DFT code, with a search for lower electronic states (38 atoms): 23 s on 16 vCPUs (Intel Xeon).", "HSE06-D3(BJ) single point of a molecule in our DFT code, with a search for lower electronic states (38 atoms): 10 s on one H200.", "rev-vdW-DF2 single point of a molecule in our DFT code, with a search for lower electronic states (10 atoms): 22 s on 8 vCPUs (AMD EPYC 9755).", "RPBE single point of a molecule in our DFT code, with a search for lower electronic states (10 atoms): 12 s on 8 vCPUs (AMD EPYC 9755).", "HSE06-D3(BJ) single point of a molecule in our DFT code, with a search for lower electronic states (10 atoms): 25 s on 8 vCPUs (AMD EPYC 9755).", "HSE06-D3(BJ) single point in our DFT code, with a search for lower electronic states (138 atoms): 16 s on one H200.", "rev-vdW-DF2 single points on 4 structures in our DFT code, with a search for lower electronic states (176 atoms): 346 s on 16 vCPUs (AMD EPYC).", "RPBE single points on 4 structures in our DFT code, with a search for lower electronic states (176 atoms): 266 s on 16 vCPUs (AMD EPYC).", "HSE06-D3(BJ) single points on 4 structures in our DFT code, with a search for lower electronic states (176 atoms): 80 s on one H100.", "r²SCAN+rVV10 force constants by finite differences in our DFT code, 6 runs (38 to 176 atoms): 513 to 2,913 s each on 16 vCPUs (AMD EPYC, Intel Xeon, Intel Xeon 6975P-C).", "r²SCAN+rVV10 force constants by finite differences in our DFT code (10 atoms): 264 s on 8 vCPUs (AMD EPYC 9755)."]}